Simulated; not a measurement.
{"formula": "CaAl2O4", "space_group": "P2_1/m", "property": "core-level binding energy in X-ray photoemission", "of": {"line": "Al 2p3/2"}, "method": {"name": "HSE06 without the valence electrons' spin–orbit coupling, with a core electron taken out of one atom in a supercell of 112 atoms, and the valence electrons relaxed (ΔSCF)", "program": "dft", "known_error": "In our tests without moments, this calculation in HSE06 missed 25 measured lines of B to Ti by 0.45 eV on average, mostly on the low side."}, "notes": ["The hole leaves the supercell charged. The DFT code adds 0.64 eV for its periodic images, with the electrons' permittivity of 3.1 that it gives in r²SCAN.", "Counted from the valence band's top, an energy tells as much of that top as of the atom's charge, and a spectrum that is counted from the Fermi level would lie higher.", "The sites of Al are numbered as the structure lists them, and a value without a site is the mean over its atoms.", "The energies are the calculation's own, with no measured line to set their scale. In the supercell, the DFT code's search for a lower state of the electrons was off. Satellites, vibrations and surfaces are left out.", "The remaining notes are on the crystal's structure and ground state.", "The gap in r²SCAN is typically 20 to 30% too narrow, by our tests."], "structure": {"cell": {"a": 5.559, "b": 3.761, "c": 7.052, "beta": 101.4}, "sites": [["Ca", "2e", 0.2313, 0.25, 0.4282], ["Al", "2e", 0.3464, 0.25, 0.8712], ["Al", "2e", 0.8442, 0.25, 0.8877], ["O", "2e", 0.0424, 0.25, 0.6969], ["O", "2e", 0.1433, 0.25, 0.0746], ["O", "2e", 0.5568, 0.25, 0.6934], ["O", "2e", 0.6421, 0.25, 0.0715]], "relaxed_in": "r²SCAN", "starting_structure": "a calculated one from the Materials Project"}, "values": {"binding_energy_from_the_valence_band_top_eV": 70.92, "binding_energy_from_the_valence_band_top_by_site_eV": {"Al1": 70.93, "Al2": 70.9}, "counted_from": "the valence band's top"}, "ground_state": {"method": "r²SCAN", "program": "dft", "energy_above_hull_meV_per_atom": 0, "magnetic_order": "none"}, "notes_on_the_results": {"notes": ["The same calculation in plain r²SCAN gives a mean of 73.29 eV. Part of that difference is the core's own, and alike in all of the element's crystals."]}, "run_times": {"this_property": ["HSE06 single point (14 atoms, 32 k-points): 32 s on 16 vCPUs (Intel Xeon).", "r²SCAN DFPT permittivity and Born charges with their ground state (14 atoms, 60 k-points): 47 s on 16 vCPUs (AMD EPYC).", "pydefect, image-charge correction: 2 s on 4 vCPUs (AMD EPYC).", "HSE06 ΔSCF core-level binding energy from a ground state and a spin-polarised core-hole run, 2 runs (112 atoms, 4 k-points): 9.4 to 10 min each on 32 vCPUs (AMD EPYC).", "r²SCAN single point (14 atoms, 32 k-points): 2 s on 4 vCPUs (AMD EPYC).", "r²SCAN ΔSCF core-level binding energy from a ground state and a spin-polarised core-hole run, 2 runs (112 atoms, 4 k-points): 47 to 59 s each on 16 vCPUs (AMD EPYC).", "Together these used 11 vCPU-hours."]}}